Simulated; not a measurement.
{"film": "Mo", "face": "Mo(110)", "precursor": "MoOCl3", "co_reactants": ["CH3CH2OH"], "about": "A calculated cycle of thermal atomic layer deposition (ALD), in growth on one face of the film itself, so it says nothing of nucleation on another material. Its values are calculated, and use a measurement only where they say so. The precursor and the process may never have been tried, and volatility wasn't calculated. * marks an adsorbed species, (g) a gas and (s) a solid. Formulas show which atoms are joined, and no multiple bonds.", "caveat": "In rev-vdW-DF2's tests of this slab with Cl, CO and an adatom, a finer k-mesh than the energies' moved an energy of adsorption by up to 0.03 eV (1.5%), a wider cell (where the site was the same) by 0.02 eV (0.8%), and more held layers by 0.02 eV (0.9%), where the percentages are of those energies' mean size.", "series": ["Thermal ALD on Mo(110) with CH3CH2OH, in which the metal's precursor changes", "Thermal ALD on Mo(110) from MoOCl3, in which the co-reactant changes", "Thermal ALD from MoOCl3 and CH3CH2OH, in which the film or its face changes"], "conditions": "MoOCl3 at 10 Pa for 2 s, then CH3CH2OH at 100 Pa for 10 s, each followed by 5 s in vacuum. Single MoOCl3 units are in equilibrium with larger molecules, which are taken to land as such units with no barrier.", "method": {"slab": "The slab was cut from the crystal at rev-vdW-DF2's lattice (a = 3.149 Å), and is 6.7 Å thick, with its lowest 50% of atoms held.", "dft": "Plane-wave PAW DFT in our DFT code. Each adsorbed fragment and each step was calculated alone on a slab about 11 to 14 Å wide. Learned potentials proposed poses and paths, and rev-vdW-DF2 gave the structures and the adsorbates' harmonic vibrations. r²SCAN+rVV10, optB88-vdW and RPBE are single points on those. optB88-vdW is close kin to rev-vdW-DF2, so their agreement shows little. RPBE has no dispersion, and can leave a molecule unbound on those structures, which acts as a false barrier to its landing, so its kinetics means little for bulky precursors.", "network": "The steps were listed by rule: the loss of each ligand, the scissions of small fragments, chosen transfers of H and of ligands, and the ways to volatile products. A step outside that list may be faster. A metal complex or silane that any of our cycles doses is taken only in the pose in which it lands, even where a step makes it on the face. Some have a form that is lower by 0.2 to about 2 eV, so such a step can be far too slow. A larger ligand breaks down only by the one or two routes that a rough search with the learned potential PET-MAD found easiest, and takes H in one order. That choice matters: for one Ru precursor, adding other cycles' carbon fragments cut the growth 7 to 600 times, and the precursor's own deposition thousands of times.", "rates": "Harmonic transition-state theory, on the adsorbates' own modes less a saddle's lowest, with those under 50 cm⁻¹ raised to that, and ideal gases with their full entropy. There's no tunnelling, and equivalent paths count once. Diffusion and a molecule's landing in its adsorbed state are assumed to have no barrier. An atom joins or leaves a solid, with no barrier, as a bare adatom. On a flat face a lone one usually lies well above the solid, so the last ligand may leave more easily at a real step or island. A metal atom can also do so with one of the face's O, as at a kink, and in a further run with one halogen. Either can give etching, which may or may not be real. Where DFT's layers of a compound film's own elements, or of Al or Zn, gather into islands, atoms also pass straight between those and the solids, which can speed etching as well as growth, though a step's values are a lone adatom's. Other atoms first have to leave theirs.", "simulation": "Our own mean-field rate equations, with 15 sites a nm² and nothing fitted to measurements, ran from the clean face for up to 100 cycles. Residues can go on building up for thousands, so even a growth that isn't marked as still changing may later fall, or stop. By-products never return, one with a metal, Si or B but no C or H leaves no faster than its vapour pressure in that functional allows (where it isn't also a reactant, and the calculated solids and 100 Pa of O2 can make it up; RPBE's is often many powers of ten above the others', and can give false etching), and the face keeps its structure. In a cycle, residues stay on top and block the face, and a solid that their chemical potentials favour is only noted. The precursor was also run by itself, on the steps that all its cycles on this face share, and once more with its metal's carbides, nitrides, oxides and phosphides free to grow and one atomic layer of the film within reach. Any carbon of its own can also become graphite, with no barrier, in a third such run, and in no other. In those three its own O, and its N except on a nitride, are crowded as its other fragments are. No other solid has a surface of its own, so the model can miss the growth of an oxide that ends a real window. The cycles ended sooner only where they repeated exactly, or were very slow to integrate. Any others are marked as still changing if their deposit varied by over 5% plus 0.005 atoms a nm² in the last 30, unless they swing. A swing's mean can depend on the time steps. Bare foreign adatoms that are under 1e-20 a site name no solid, unless the face also holds islands of them, or bare carbon chains.", "crowding": "A fragment's binding weakens as in DFT's layers of it, or of one with the same two or more atoms other than H, and steeply beyond the densest, which a small cell can make too sharp for a large ligand. Any other, and NH3, is raised by the layer's spreading pressure times its van der Waals footprint, and if it's volatile by at most its binding. Any attraction in DFT's layers is left out, unless single atoms gather into islands. A gas with a calculated vapour pressure counts as volatile above 1e-4 Pa, a sharp switch that can itself start or stop the growth. Only this cycle's own layers lend their curves, so another cycle on this face may crowd the same fragment differently. A molecule that may lie on top of the layer takes almost no room, so one that evaporates slowly can pile up past a layer. A metal complex's saddle is raised as its reactants are, and any other by the mean of its two sides. There are no hydrogen bonds between unlike species, so NH3 and H2O are hindered too much. In 5678 of our rev-vdW-DF2 calculations of a fragment or a saddle in a layer of another, made after this rule was chosen, the mean rise was 0.52 eV, and 0.80 eV by this rule, whose mean error was 0.50 eV (77% of the rises' mean size). 40% of those layers were of O, CO, Cl or F, and 75% on pure metals. A full layer can jam, since a step's products need their whole size in it, which can give a false lack of growth. Growth can be very sensitive to those sizes: making one residue 7% smaller cut one cycle's a hundredfold, and giving fragments that differ only in H their own sizes, in place of one, moved some onsets by over 200 K, in several functionals alike. The model also assumes that H crowds only H, that bare metal atoms crowd only each other, that a co-reactant's own O, N, halogen, Si, B, Al or Zn species crowd only each other (but for O beside a halide or oxide precursor), and that all the rest crowd each other. In DFT's layers those groups do crowd each other. The assumption stands in for a real layer's defects and for reactions on top of it, so the groups' amounts can add up to more than a real face holds. One further run has a single group. Where a layer was calculated in two cells, and its lone fragment binds more strongly in the wider one than in the narrower, that gain is left out, as is any smaller repulsion."}, "checks_against_measurements": ["This model missed our pass mark against published processes (70% of each outcome right, and temperatures within 50 K, better than guessing their median and 75% in order). So did an earlier version, whose cases guided its changes. It ran at its own doses, on flat faces, and is fitted to no case, but wasn't built blind to any. Growth counted, self-limited or not, at any temperature that the paper tried, unless one foreign solid stayed favoured. The figures are rev-vdW-DF2's. Its new cases are too few for a pass. Of 6 processes that grew the metal, it grew it in 3, but all of those are just old cases with one more dose. In 6 that grew an oxide or a nitride, it grew no metal, but nothing else either. For 7 precursors, its temperatures of decomposition were a mean 219 K from the published ones (42% of the absolute temperature; +162 K with its sign), or 120 K (23%; +40 K) if their carbon can become graphite, against 85 K for guessing their median. Many of the published ones are only upper bounds, and one is disputed. On the old cases, which are no test of the changes, it grew the metal in 19 of the 24 that did (RPBE in 4, and rev-vdW-DF2 in 2 if every adsorbate crowds every other), and wrongly in 3 of the 11 that didn't. It was off by 78 K (16%; +58 K) in 18 lowest reported temperatures of growth, against 47 K for guessing, and by 267 K (50%; +255 K) in 8 of decomposition, or 126 K (24%; +37 K) with graphite, against 86 K. Temperatures outside 50 to 650 °C count as those ends, and without graphite 9 of the 15 precursors didn't decompose below 650 °C. Most of the processes that grew the metal burn the ligands of Ru, Rh or Ir, and none confirms the model's growth from a chloride, or of a silicide or an aluminide.", "Against the tabulated enthalpies of 26 whole reactions of 12 precursors (halides, carbonyls and RuO₄), for each molecule of precursor, the mean absolute error was 1.57 eV (47% of the mean size) in rev-vdW-DF2, 1.59 (47%) in r²SCAN+rVV10, 1.94 (57%) in optB88-vdW and 1.76 (52%) in RPBE. Every one was too far uphill in every method, so the methods' spread doesn't show this error. VASP repeated three of them in all but RPBE, and was a further 0.05 to 0.36 eV uphill (2% to 13% of the error). In rev-vdW-DF2, 93 differences between them of over 0.3 eV (5.1 on average) were 15% off, and 95% had the right sign. So rev-vdW-DF2 missed our pass mark (0.5 eV and 15%). For 3 that burn two precursors' ligands, the mean absolute error was 5.53 eV (8.9% of the mean size) in rev-vdW-DF2, 4.46 (7.1%) in r²SCAN+rVV10, 5.67 (9.1%) in optB88-vdW and 4.88 (7.8%) in RPBE. So rev-vdW-DF2 missed our pass mark (the same).", "Against 15 barriers of small molecules on Ru, Rh, Ir and NiAl, derived from measurements (three are those of functionals that match molecular beams, one of them RPBE), the mean absolute error was 0.41 eV (46% of the mean size) in rev-vdW-DF2, 0.50 (55%) in r²SCAN+rVV10, 0.35 (39%) in optB88-vdW and 0.16 (18%) in RPBE. On average rev-vdW-DF2 put the 7 from the gas 0.56 eV (77%) too low, the 5 splittings on the surface 0.29 eV (31%) too low and the 3 recombinations 0.28 eV (22%) too high. In rev-vdW-DF2, 29 differences between them of over 0.2 eV (0.87 on average) were 58% off, and 86% had the right sign. So rev-vdW-DF2 missed our pass mark (0.2 eV and 25%, with differences under 50% off and 85% right in sign). RPBE met it. Trends between faces are barely tested. No measured case had a halogen, a precursor or a large ligand, or was on Mo or a silicide.", "Against 9 binding energies of H, O and small molecules on Ru, Rh and Ir, derived from measurements, the mean absolute error was 0.33 eV (29% of the mean size) in rev-vdW-DF2, 0.49 (43%) in r²SCAN+rVV10, 0.33 (29%) in optB88-vdW and 0.29 (25%) in RPBE. In rev-vdW-DF2, all of them were too strong. RPBE's error is mostly that of NH₃ and two alkanes, which it binds too weakly or not at all. In rev-vdW-DF2, 7 differences between them of over 0.2 eV (0.61 on average) were 25% off, and 100% had the right sign. So rev-vdW-DF2 missed our pass mark (0.2 eV and 25%, with differences under 50% off and 85% right in sign). Trends between faces are barely tested. No measured case had a halogen, a precursor or a large ligand, or was on Mo or a compound."], "this_network": {"fragments": 63, "steps": {"with a saddle": 115, "with no saddle on their lowest proposed path": 3, "with an estimated top": 6, "dropped, since a fragment of theirs falls apart by itself": 2, "left out for want of a value": 1}, "layers": 11, "left_out": ["MoCl* + H* → Mo* + HCl*"]}, "how_steps_are_given": "Each functional's list is the reaction energy and the barrier (electronic, in eV), and log10 of the rate constant per second at 200, 300 and 400 °C. All are for the bare face, and count from reactants that lie apart, so crowding changes them. A rate is the constant times each reactant's coverage, and a landing's is for one site at its dose's pressure. The bonds and the prefactor are rev-vdW-DF2's, and the prefactor goes with the electronic barrier at 300 °C. The lists of fastest steps rank only scissions, chosen transfers and desorption, and not additions or most other reverse steps, which may be faster.", "cycle": {"simulation": "rev-vdW-DF2's at 375 °C", "outcome": "unlimited growth", "its last cycle's balance for each Mo atom, to two figures, without traces but with side reactions, which an endless supply of gas can make huge": "280000 MoOCl3(g) + 1.9 CH3CH2OH(g) → Mo(s) + 5.4 MoOCl4(g) + 140000 MoCl4(g) + 140000 MoO2Cl2(g) + 0.32 MoCl3(g) + 1.1 MoOCl2(g) + 1.8 CH3CHO(g) + 0.078 CO(g) + 2 H2(g)", "doubt": "For its gases to leave at 375 °C, the model's crowding has to weaken their binding: MoO2Cl2's by at least 2.5 eV, MoCl4's by at least 3.2 eV, MoOCl4's by at least 3.7 eV, MoOCl2's by at least 2.5 eV and MoCl3's by at least 2.4 eV. On a real face they may stay, or react in another way.", "route": "One closed route along that cycle's net flows, for one unit of Mo. Others run beside it, so its net reaction needn't be the balance. By rev-vdW-DF2's free energies, about 1e-2 Pa of each by-product would stop it, and the model lets none build up. On balance this route takes up no CH3CH2OH.", "net": {"reaction": "6 MoOCl3(g) → Mo(s) + 4 MoOCl4(g) + MoO2Cl2(g)", "electronic energy, and free energy at 200, 300 and 400 °C with each gas at 1 bar, in eV": {"rev-vdW-DF2": [-1.16, 0.78, 1.17, 1.56], "r²SCAN+rVV10": [-0.24, 1.7, 2.09, 2.48], "optB88-vdW": [-0.93, 1.02, 1.4, 1.79], "RPBE": [0.4, 2.34, 2.73, 3.12]}, "agreement": "The functionals agree on the sign at 300 °C, where they differ by up to 1.56 eV, or 84% of its mean size.", "by_other_methods": {"about": "Enthalpy at 298 K, partly from measurement. The gases and the solid's free atoms are in each method, in Gaussians, with rev-vdW-DF2's vibrations. The atoms condense by their elements' measured enthalpies of sublimation (CRC Handbook, 2000), and a compound forms from its elements in rev-vdW-DF2. It has no spin–orbit coupling, whose lowering of a heavy atom would put deposition further downhill. No rate or simulation uses it. Against the tabulated enthalpies of 12 reductions of gaseous halides and oxides by H₂, the mean absolute error was 0.46 eV (20% of the mean size) in ωB97M-V, 0.55 (23%) in ωB97M(2) and 0.35 (15%) in CCSD(T). So ωB97M-V missed our pass mark (0.5 eV and 15%). On the 26 reactions by which the slabs' methods were checked, the mean absolute error was 0.72 eV (21% of the mean size) in ωB97M-V, 0.85 (25%) in ωB97M(2) and 0.32 (9.4%) in CCSD(T). On the 3 that burn ligands, the mean absolute error was 1.68 eV (2.7% of the mean size) in ωB97M-V, 1.68 (2.7%) in ωB97M(2) and 0.32 (2.1%) in CCSD(T) (on the 1 that gave a value). No scored case had Rh or Ir.", "enthalpy_at_25_°C_eV": {"CCSD(T)": -0.01, "ωB97M-V": 0.81, "ωB97M(2)": 0.04}}}, "doses": [{"dose": "MoOCl3", "sum": "6 MoOCl3(g) → Mo(s) + 4 MoOCl4(g) + MoO2Cl2(g)", "steps": [{"step": "MoOCl3(g) → MoOCl3*", "times": "6", "rev-vdW-DF2": [-5.36, 0.0, 3.7, 3.7, 3.7], "r²SCAN+rVV10": [-5.81, 0.0, 3.7, 3.7, 3.7], "optB88-vdW": [-5.28, 0.0, 3.7, 3.7, 3.7], "RPBE": [-3.18, 0.0, 3.7, 3.7, 3.7]}, {"step": "MoOCl3* → MoOCl2* + Cl*, with no saddle by assumption", "note": "Many starts of MoOCl3* fell apart as they relaxed on the learned potential PET-MAD, so the simulation lets it split and rejoin with no saddle, beside any path that has one. DFT didn't test that.", "reaction_energy_eV": {"rev-vdW-DF2": -0.36, "r²SCAN+rVV10": -0.29, "optB88-vdW": -0.4, "RPBE": -0.56}}, {"step": "MoOCl3* + Cl* → MoOCl4*", "times": "5", "rev-vdW-DF2": [1.06, 1.06, 1.4, 3.3, 4.7], "r²SCAN+rVV10": [1.11, 1.11, 0.9, 3.0, 4.4], "optB88-vdW": [1.06, 1.06, 1.3, 3.3, 4.7], "RPBE": [0.89, 0.89, 3.2, 4.9, 6.0], "bonds_at_the_saddle": "Mo–Cl 2.58 Å", "log10_prefactor": 12.7}, {"step": "MoOCl4* → MoCl4* + O*", "note": "In DFT further bonds parted beyond its top.", "rev-vdW-DF2": [-1.16, 0.16, 10.8, 11.0, 11.2], "r²SCAN+rVV10": [-1.18, 0.18, 10.5, 10.8, 11.0], "optB88-vdW": [-1.22, 0.12, 11.1, 11.4, 11.5], "RPBE": [-1.12, 0.12, 11.1, 11.3, 11.5], "bonds_at_the_saddle": "Mo–O 2.56 Å", "log10_prefactor": 12.4}, {"step": "MoOCl4* → MoOCl4(g)", "times": "4", "rev-vdW-DF2": [6.07, 6.07, -46.6, -35.5, -27.7], "r²SCAN+rVV10": [6.79, 6.79, -54.3, -41.8, -33.1], "optB88-vdW": [5.98, 5.98, -45.6, -34.7, -27.0], "RPBE": [3.88, 3.88, -23.3, -16.2, -11.3], "log10_prefactor": 17.9}, {"step": "MoCl4* → MoCl2* + 2 Cl*, with no saddle by assumption", "note": "Many starts of MoCl4* fell apart as they relaxed on the learned potential PET-MAD, so the simulation lets it split and rejoin with no saddle, beside any path that has one. DFT didn't test that.", "reaction_energy_eV": {"rev-vdW-DF2": -0.99, "r²SCAN+rVV10": -0.95, "optB88-vdW": -0.99, "RPBE": -1.17}}, {"step": "MoOCl2* + O* → MoO2Cl2*", "note": "In DFT further bonds parted beyond its top.", "rev-vdW-DF2": [0.33, 0.62, 5.9, 7.1, 7.9], "r²SCAN+rVV10": [0.31, 0.66, 5.4, 6.7, 7.5], "optB88-vdW": [0.39, 0.61, 6.0, 7.1, 7.9], "RPBE": [0.53, 0.61, 6.0, 7.1, 7.9], "bonds_at_the_saddle": "Mo–O 2.79 Å", "log10_prefactor": 12.5}, {"step": "MoO2Cl2* → MoO2Cl2(g)", "rev-vdW-DF2": [4.99, 4.99, -34.5, -25.3, -18.9], "r²SCAN+rVV10": [5.57, 5.57, -40.6, -30.4, -23.3], "optB88-vdW": [4.94, 4.94, -33.9, -24.9, -18.6], "RPBE": [2.88, 2.88, -12.0, -6.7, -3.1], "log10_prefactor": 18.6}, {"step": "MoCl2* → MoCl* + Cl*", "rev-vdW-DF2": [0.04, 0.38, 8.8, 9.5, 10.0], "r²SCAN+rVV10": [-0.01, 0.35, 9.1, 9.8, 10.2], "optB88-vdW": [0.06, 0.4, 8.6, 9.3, 9.9], "RPBE": [0.11, 0.49, 7.7, 8.6, 9.2], "bonds_at_the_saddle": "Mo–Cl 2.88 Å", "log10_prefactor": 12.8}, {"step": "MoCl* → Mo* + Cl*", "rev-vdW-DF2": [-0.3, 0.09, 11.7, 11.9, 12.0], "r²SCAN+rVV10": [-0.32, 0.08, 11.8, 12.0, 12.1], "optB88-vdW": [-0.28, 0.09, 11.7, 11.9, 12.0], "RPBE": [-0.19, 0.14, 11.2, 11.5, 11.6], "bonds_at_the_saddle": "Mo–Cl 2.72 Å", "log10_prefactor": 12.7}, {"step": "Mo* → Mo(s)", "reaction_energy_eV": {"rev-vdW-DF2": -1.12, "r²SCAN+rVV10": -1.18, "optB88-vdW": -1.03, "RPBE": -0.99}}]}]}, "competing_reactions": {"fastest_steps_of_each_reactant_and_ligand": {"MoOCl3*": [{"step": "MoOCl3* → MoOCl2* + Cl*, with no saddle by assumption", "values": "as above"}, {"step": "MoOCl3* → MoOCl2* + Cl*", "rev-vdW-DF2": [-0.36, 0.2, 10.3, 10.6, 10.9], "r²SCAN+rVV10": [-0.29, 0.24, 9.9, 10.3, 10.6], "optB88-vdW": [-0.4, 0.18, 10.5, 10.9, 11.1], "RPBE": [-0.56, 0.17, 10.6, 10.9, 11.1], "bonds_at_the_saddle": "Mo–Cl 3.12 Å", "log10_prefactor": 12.4}, {"step": "MoOCl3* → MoCl3* + O*", "note": "In DFT further bonds parted beyond its top.", "rev-vdW-DF2": [0.12, 0.57, 6.6, 7.6, 8.4], "r²SCAN+rVV10": [0.18, 0.62, 6.0, 7.2, 8.0], "optB88-vdW": [0.08, 0.53, 7.0, 8.0, 8.7], "RPBE": [-0.21, 0.46, 7.8, 8.6, 9.2], "bonds_at_the_saddle": "Mo–O 2.72 Å", "log10_prefactor": 12.6}, {"step": "MoOCl3* → MoOCl3(g)", "rev-vdW-DF2": [5.36, 5.36, -37.1, -27.3, -20.4], "r²SCAN+rVV10": [5.81, 5.81, -41.9, -31.3, -23.8], "optB88-vdW": [5.28, 5.28, -36.2, -26.6, -19.8], "RPBE": [3.18, 3.18, -13.8, -8.1, -4.1], "log10_prefactor": 19.8}], "CH3CH2OH*": [{"step": "CH3CH2OH* + O* → CH3CH2O* + OH*", "rev-vdW-DF2": [-0.49, 0.15, 12.2, 12.2, 12.3], "r²SCAN+rVV10": [-0.55, 0.14, 12.2, 12.3, 12.3], "optB88-vdW": [-0.51, 0.16, 12.1, 12.2, 12.2], "RPBE": [-0.3, 0.28, 10.7, 11.1, 11.3], "bonds_at_the_saddle": "O–H 1.23 Å, H–O 1.19 Å", "log10_prefactor": 13.6}, {"step": "CH3CH2OH* → CH3CH2O* + H*", "rev-vdW-DF2": [-1.61, 0.24, 12.0, 12.2, 12.3], "r²SCAN+rVV10": [-1.72, 0.26, 11.8, 12.0, 12.2], "optB88-vdW": [-1.63, 0.26, 11.7, 12.0, 12.1], "RPBE": [-1.41, 0.29, 11.5, 11.7, 11.9], "bonds_at_the_saddle": "O–H 1.19 Å", "log10_prefactor": 14.3}, {"step": "CH3CH2OH* → CH3CH2OH(g)", "rev-vdW-DF2": [0.92, 0.92, 7.4, 9.0, 10.1], "r²SCAN+rVV10": [1.08, 1.08, 5.8, 7.7, 8.9], "optB88-vdW": [0.96, 0.96, 7.0, 8.7, 9.8], "RPBE": [0.14, 0.14, 13.0, 13.1, 13.1], "log10_prefactor": 17.1}]}, "the_precursor_alone": {"about": "One dose and purge of the precursor on the clean face at 400 °C, in rev-vdW-DF2's simulation.", "gases_given_off_less_taken_up_per_nm2": {"MoOCl3(g)": -42000, "MoCl4(g)": 21000, "MoO2Cl2(g)": 21000, "MoOCl4(g)": 1.0, "MoOCl2(g)": 0.3, "MoCl3(g)": 0.089}, "left_on_each_nm2": {"O*": 8.6, "Cl*": 4.0}, "doubt": "For its gases to leave at 400 °C, the model's crowding has to weaken their binding: MoCl4's by at least 3.1 eV, MoO2Cl2's by at least 2.4 eV, MoOCl4's by at least 3.6 eV and MoOCl2's by at least 2.4 eV. On a real face they may stay, or react in another way.", "one_of_its_routes": "MoOCl3(g) → 1/2 MoCl4(g) + 1/2 MoO2Cl2(g)", "steps": [{"step": "MoOCl3(g) → MoOCl3*", "values": "as above"}, {"step": "MoOCl3* → MoOCl2* + Cl*, with no saddle by assumption", "times": "1/2", "values": "as above"}, {"step": "MoOCl3* + Cl* → MoOCl4*", "times": "1/2", "values": "as above"}, {"step": "MoOCl4* → MoCl4* + O*", "times": "1/2", "values": "as above"}, {"step": "MoCl4* → MoCl4(g)", "times": "1/2", "rev-vdW-DF2": [5.74, 5.74, -42.1, -31.6, -24.3], "r²SCAN+rVV10": [5.91, 5.91, -43.9, -33.1, -25.5], "optB88-vdW": [5.64, 5.64, -41.0, -30.7, -23.5], "RPBE": [3.59, 3.59, -19.2, -12.7, -8.2], "log10_prefactor": 18.9}, {"step": "MoOCl2* + O* → MoO2Cl2*", "times": "1/2", "values": "as above"}, {"step": "MoO2Cl2* → MoO2Cl2(g)", "times": "1/2", "values": "as above"}]}, "by_thermodynamics": {"about": "Each reactant's most favourable overall reaction by itself or with the film, whatever its rate, among the calculated solids and this network's gases, by rev-vdW-DF2's free energy at 300 °C.", "MoOCl3": {"reaction": "Mo(s) + MoOCl3(g) → 3/2 MoCl2(s) + 1/2 MoO2(s)", "electronic energy, and free energy at 200, 300 and 400 °C with each gas at 1 bar, in eV": {"rev-vdW-DF2": [-2.56, -1.25, -0.99, -0.74], "r²SCAN+rVV10": [-2.8, -1.49, -1.23, -0.97], "optB88-vdW": [-2.76, -1.45, -1.2, -0.94], "RPBE": [-0.93, 0.38, 0.64, 0.9]}, "agreement": "The functionals disagree on the sign at 300 °C, where they differ by up to 1.87 eV, or 184% of its mean size."}, "CH3CH2OH": {"reaction": "9/2 Mo(s) + CH3CH2OH(g) → 2 Mo2C(s) + 1/2 MoO2(s) + 3 H2(g)", "electronic energy, and free energy at 200, 300 and 400 °C with each gas at 1 bar, in eV": {"rev-vdW-DF2": [-1.44, -2.97, -3.15, -3.34], "r²SCAN+rVV10": [-1.17, -2.7, -2.88, -3.07], "optB88-vdW": [-1.52, -3.05, -3.23, -3.42], "RPBE": [-0.39, -1.92, -2.1, -2.29]}, "agreement": "The functionals agree on the sign at 300 °C, where they differ by up to 1.13 eV, or 40% of its mean size."}}, "decomposition_in_the_gas": {"method": "Single points in Gaussian bases in our DFT code, on PBE0-D3(BJ) structures, for the single steps that a search with the learned potential OrbMol-v2 found likeliest. Saddles have transition-state theory's rates, and bonds that break without one a ceiling, from rejoining at every collision. The rates are for 10 Pa of the vapour in 100 Pa of N2, and are forward ones alone, so less is lost where the products rejoin. Surfaces, chains and routes of several steps aren't counted, and can be far faster. Against 5 measured rates of silanes' and aluminium alkyls' eliminations at high pressure, the rates were off by a mean factor of 18.1 in ωB97M-V, 19.8 in PBE0-D3(BJ) and 86.0 in r²SCAN-D4. As free-energy barriers, in ωB97M-V, 8 differences between them of over 0.2 eV (0.68 on average) were 29% off, and 100% had the right sign. So ωB97M-V missed our pass mark (tenfold, with differences under 50% off and 85% right in sign). No transition metal's rate was checked, nor the slowing at low pressure. These rates aren't in the simulation.", "MoOCl3": {"fastest_at_400_°C": "MoOCl3 → MoOCl2 + Cl", "doubts": ["Some of these results are doubtful; see the notes after them."], "log10 of a ceiling on the calculated channels' forward rate per second at 200, 300 and 400 °C": {"ωB97M-V": [-18.6, -13.0, -9.1], "PBE0-D3(BJ)": [-19.8, -13.9, -9.9], "r²SCAN-D4": [-22.2, -15.8, -11.4], "ωB97M(2)": [-19.8, -13.9, -9.8], "CCSD(T)": [-18.5, -12.8, -9.0]}, "notes_on_the_results": {"doubts": ["The splitting of Mo2O2Cl6 isn't counted as decomposition. In ωB97M-V, 31.3% of the formula units in 10 Pa are single MoOCl3 at 100 °C, and 100% at 400 °C. The total lacks their reactions with each other, and the oligomers' own channels."]}}, "CH3CH2OH": {"fastest_at_400_°C": "CH3CH2OH → C2H4 + H2O", "log10 of the calculated channels' forward rate per second at 200, 300 and 400 °C": {"ωB97M-V": [-16.4, -11.2, -7.5], "PBE0-D3(BJ)": [-16.1, -10.9, -7.2], "r²SCAN-D4": [-14.7, -9.7, -6.2], "ωB97M(2)": [-16.9, -11.6, -7.8], "CCSD(T)": [-17.1, -11.8, -7.9]}}}}, "simulated_growth": {"about": "Simulated every 25 °C. Growth is the metal's atoms a nm² in the last cycle, and counts from 0.15. It's unlimited, as in chemical vapour deposition, if it's over 30 or if a dose of the precursor by itself still deposits over a quarter as much after 200 to 1,900 s of it, on the shared steps, which lack any traps or routes that this cycle's add. That deposit may then still be changing, by tenfold or more. What one reactant deposits otherwise is named at about that share, and etching is a net loss of the metal. Such rates assume an endless supply of gas. Self-limited growth needn't be saturated, since the cycle may clear the residues that stop a reactant by itself. A window is where growth is self-limited, the metal's share of the deposit is within 9 at.% of the film's, the precursor doesn't go on depositing with its residues, and no foreign solid is named. One is named only if it's favoured at the end of every dose (in unlimited growth, of the precursor's), among the elements and the incomplete set of compounds, nearly all binary, that were calculated. The face also has to hold over one atom a nm² of each of its foreign elements, even if only in whole ligands, so a solid may be favoured within a window too. Of several, the one that gains most for each of its atoms is named, though another may be more stable. Wherever growth passed those tests as self-limited, up to five cycles were also run with the precursor's dose 100 times as long, and likewise with that of any co-reactant with Al or Zn. The precursor's part of a deposit is its metal, and that co-reactant's is all the rest. Unless that part was then under 4.5 atoms a nm², or under 7.5 times the usual growth, whole runs followed with the dose 10 and 100 times as long, and one that swings gives its mean. A rise from one length to the next is steep if each usual dose's length adds over 0.15 atoms a nm², and over a quarter of the usual growth. Growth doesn't count as self-limited where that part passes 45 atoms a nm² (80 for the precursor on a metal, with a co-reactant of Si or B, or with one of Al or Zn where the precursor alone deposits under 0.15) with or after a steep rise, even if it then levels off. Where the hundredfold dose gave under 45, but over 13.5 and over 22.5 times the usual growth, a dose 1,000 times as long was run too, which counts only if its own rise is steep. All those runs start from the clean face, which a longer dose can poison sooner, so a rise can be missed. The amounts are given up to 400 °C, and not for the further runs. All four functionals put every checked deposition from a halide, a carbonyl or RuO4 too far uphill, by about half of its enthalpy's mean size, so a lack of growth, or etching, may be false even where they agree.", "doubt": "MoCl3 or MoCl4 or MoOCl2 leaves as fast as its vapour pressure in the model allows at 50 to 150 and 350 to 375 °C in optB88-vdW. That rate is an upper bound, and the pressure can be several powers of ten off, so any etching, onset or end of growth there is unsure. Growth counts as self-limited at 525 to 650 °C in rev-vdW-DF2, though it's unlimited at a lower temperature. Only thresholds tell the two apart, so it may still rise in step with the dose. Up to 400 °C the film is etched as MoCl4 in only some functionals (375 to 400 °C in RPBE), so that may be their error. Up to 400 °C the film is etched as MoO2Cl2 in only some functionals (325 to 350 °C in RPBE), so that may be their error. Near or below the simulated amounts of O*, DFT's layers rebuild the face or react, so their saturation is unsure, and a real face may go on reacting.", "rev-vdW-DF2": {"outcomes": {"50 to 225 °C": "no growth of Mo", "250 to 350 °C": "no growth of Mo, with solid C favoured", "375 to 475 °C": "unlimited growth", "500 °C": "unlimited growth, with solid C favoured", "525 to 550 °C": "self-limited growth, with solid C favoured", "575 to 650 °C": "self-limited growth"}, "°C": [100, 150, 200, 250, 300, 350, 400], "Mo in a cycle": [0, 0, 0, 0.11, 0.1, 0.12, 0.18], "Mo from the precursor alone": [0, 0, 0.0059, 0.13, 0.14, 0.14, 0.18], "at_350_°C_where_the_cycles_give_no_growth": {"left_on_each_nm2": {"O*": 6.8, "Cl*": 3.1, "C2*": 1.3, "C*": 0.31}, "most_limiting_step": "MoOCl4* → MoOCl4(g), in the dose and purge of MoOCl3. Its barrier on the bare face is 6.07 eV. Made ten times faster both ways, it raises the growth a few cycles later from 0.12 to 0.99, the most of 21 tried that pile up no residue. Over the last 20 of 200 more cycles the mean growth is 0.68 with that haste, and 0.1 without."}}, "r²SCAN+rVV10": {"outcomes": {"50 to 125 °C": "no growth of Mo", "150 to 650 °C": "no growth of Mo, with solid MoO2 favoured"}, "°C": [100, 150, 200, 250, 300, 350, 400], "Mo in a cycle": [0, 0, 0, 0, 0, 0, 0], "Mo from the precursor alone": [0, 0, 0, 0, 0, 0, 0], "at_400_°C_where_the_cycles_give_no_growth": {"left_on_each_nm2": {"O*": 14}}}, "optB88-vdW": {"outcomes": {"50 to 225 °C": "no growth of Mo", "250 to 325 °C": "no growth of Mo, with solid C favoured", "350 to 450 °C": "no growth of Mo", "475 to 550 °C": "self-limited growth, with solid C favoured", "575 to 600 °C": "self-limited growth", "625 °C": "no growth of Mo, with solid MoO2 favoured", "650 °C": "etching"}, "°C": [100, 150, 200, 250, 300, 350, 400], "Mo in a cycle": [0, 0, 0, 0.056, 0.053, 0.081, 0.079], "Mo from the precursor alone": [0, 0.0054, 0.0056, 0.067, 0.069, 0.081, 0.076], "at_400_°C_where_the_cycles_give_no_growth": {"left_on_each_nm2": {"O*": 11, "Cl*": 2.4}, "most_limiting_step": "MoOCl4* → MoOCl4(g), in the dose and purge of MoOCl3. Its barrier on the bare face is 5.98 eV. Made ten times faster both ways, it raises the growth a few cycles later from 0.079 to 1.1, the most of 20 tried that pile up no residue. Over the last 20 of 200 more cycles the mean growth is 1 with that haste, and 0.079 without."}}, "RPBE": {"outcomes": {"50 to 300 °C": "no growth of Mo", "325 to 350 °C": "etching", "375 to 550 °C": "etching, with solid Mo2C favoured", "575 to 650 °C": "etching"}, "°C": [100, 150, 200, 250, 300, 350, 400], "Mo in a cycle": [0, 0, 0, 0, 0, -0.57, -1.4], "Mo from the precursor alone": [0, 0, 0, 0, 0, 0, -2.0], "still_changing_in_the_last_cycle": "400 to 425 °C", "at_300_°C_where_the_cycles_give_no_growth": {"left_on_each_nm2": {"O*": 14}}}, "rev-vdW-DF2, if every adsorbate crowds every other": {"50 to 225 °C": "no growth of Mo", "250 to 300 °C": "unlimited growth", "325 to 350 °C": "unlimited growth, with solid C favoured", "375 to 425 °C": "unlimited growth", "450 to 500 °C": "unlimited growth, with solid C favoured", "525 to 550 °C": "self-limited growth, with solid MoC favoured", "575 to 650 °C": "self-limited growth"}, "rev-vdW-DF2, if a metal atom can join or leave the film with one halogen, as at a kink": {"50 to 225 °C": "no growth of Mo", "250 to 325 °C": "no growth of Mo, with solid C favoured", "350 to 450 °C": "unlimited growth", "475 to 500 °C": "unlimited growth, with solid C favoured", "525 to 550 °C": "self-limited growth, with solid C favoured", "575 to 650 °C": "self-limited growth"}}, "one_simulated_cycle": {"about": "Cycle 100 of rev-vdW-DF2's simulation at 375 °C, on each nm². Only the largest amounts are given.", "doses": [{"dose": "MoOCl3", "gases_given_off_less_taken_up": {"MoOCl3(g)": -44000, "MoO2Cl2(g)": 22000, "MoCl4(g)": 22000, "MoOCl4(g)": 0.84, "MoOCl2(g)": 0.18, "MoCl3(g)": 0.05}, "left_after_its_purge": {"O*": 8.1, "Cl*": 3.7, "C2*": 0.28, "C*": 0.16}}, {"dose": "CH3CH2OH", "gases_given_off_less_taken_up": {"H2(g)": 0.31, "CH3CH2OH(g)": -0.29, "CH3CHO(g)": 0.28, "CO(g)": 0.011}, "left_after_its_purge": {"O*": 8.1, "Cl*": 3.7, "C2*": 0.28, "C*": 0.16}}], "atoms_still_piling_up_in_each_cycle": {"C": 0.0052}}, "simulated_window_up_to_400_°C": {"rev-vdW-DF2": "none", "r²SCAN+rVV10": "none", "optB88-vdW": "none", "RPBE": "none", "agreement": "No functional has one.", "rev-vdW-DF2, if every adsorbate crowds every other": "none", "rev-vdW-DF2, if the steps whose tops weren't found have no barrier": "none", "rev-vdW-DF2, if a metal atom can join or leave the film with one halogen, as at a kink": "none"}}